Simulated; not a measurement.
{"formula": "CoZn3", "space_group": "I4/mmm", "property": "relaxed structure and formation energy", "method": {"name": "r²SCAN", "program": "dft", "known_error": "On magnetic metals in our tests, it missed measured formation enthalpies by 0.08 eV per atom and volumes by 2% on average. Its competing phases and elements may have used any of our builds. Put on one zero, their energies agreed within 0.13 meV per atom in nine of ten, but about one magnetic run in fifty ended in another state."}, "notes": ["A learned potential took the relaxation's first steps, and DFT finished it. No distortion of lower symmetry was looked for, except any that an order of spins or orbitals brings, so the crystal may be unstable against one.", "The hull is built from a list of measured and predicted phases of these elements, in the same method. Most of those were relaxed by a learned potential and then loosely by DFT, which in a few left the potential's cell as it was.", "In our tests the cohesive energies of 22 transition metals missed by 0.4 eV per atom on average, and a compound carries its elements' errors in proportion.", "The states at the Fermi level are averaged over about 0.1 eV.", "A label such as Zn1 counts that element's sites, in the structure's order.", "The formation energy is relative to ferromagnetic fcc Co (lower in r²SCAN than its usual form) and hcp Zn.", "The relaxed crystal is itself among the listed phases, one from the Materials Project.", "r²SCAN puts the magnetic metals Cr, Fe and Co too low in energy beside many of their compounds, so one that has been made can seem unstable, most of all where that element is among its competing phases. In our tests, the formation energies of CoSb, Co₂P, Zr₂Co, HfCo₂, FeGe, FeSi and Cr₃Si lay about 0.1 to 0.2 eV per atom above measured ones, but those of Pt's alloys with Cr or Fe (CrPt₃, FePt, FePt₃ and Fe₃Pt) lay about as far below.", "r²SCAN can give a metal moments that are too large, or that the real one lacks, and can choose the wrong order."], "structure": {"cell": {"a": 3.584, "c": 7.92}, "sites": [["Co", "2a", 0, 0, 0], ["Zn", "2b", 0, 0, 0.5], ["Zn", "4d", 0, 0.5, 0.25]], "relaxed_in": "r²SCAN", "before_relaxation": {"source": "a calculated one from the Materials Project", "space_group": "I4/mmm", "cell": {"a": 3.587, "c": 7.939}, "sites": [["Co", "2a", 0, 0, 0], ["Zn", "2b", 0, 0, 0.5], ["Zn", "4d", 0, 0.5, 0.25]]}}, "values": {"formation_energy_eV_per_atom": -0.033, "energy_above_hull_meV_per_atom": 34, "cohesive_energy_eV_per_atom": 2.32, "band_gap_eV": 0.0, "states_at_fermi_level_per_eV_per_atom": 0.13, "unenhanced_sommerfeld_coefficient_mJ_per_K2_per_mol_of_atoms": 0.31, "density_g_per_cm3": 8.33, "volume_Å3_per_atom": 12.71, "magnetic_order": "ferromagnetic", "kind_of_order_is_decided_in_this_method": true, "net_moment_μB_per_formula_unit": 1.04, "dimensions_of_bonding": 3, "is_polar": false, "nearest_neighbours_Å": {"Co–Zn": 2.53, "Zn–Zn": 2.53}, "neighbours": {"Co": "12 Zn (4 at 2.53 and 8 at 2.67 Å) [cuboctahedron]", "Zn1": "4 Co at 2.53 Å and 8 Zn at 2.67 Å [cuboctahedron]", "Zn2": "8 Zn (4 at 2.53 and 4 at 2.67 Å) and 4 Co at 2.67 Å [cuboctahedron]"}, "shortest_distances_of_other_pairs_Å": {"Co–Co": 3.58}, "lowest_mixture_of_other_formulas": [{"formula": "Co2Zn11", "space_group": "I-43m", "share_of_atoms": 0.609, "formation_energy_eV_per_atom": -0.065, "structure_is_from": "the Materials Project"}, {"formula": "Co2Zn3", "space_group": "P4_132", "share_of_atoms": 0.391, "formation_energy_eV_per_atom": -0.069, "structure_is_from": "our own calculations"}], "energy_above_that_mixture_meV_per_atom": 34}, "notes_on_the_results": {"notes": ["Another structure of this formula, one from the Materials Project in space group Pm-3m, lies 14 meV per atom above the crystal."]}, "run_times": {"relaxation_and_ground_state": ["The learned potential PET-OMat, first guess at the structure, which DFT may not use (4 atoms): 8 s on 4 vCPUs (AMD EPYC).", "r²SCAN single point, 11 runs: from 4 s (4 atoms, 864 k-points, light settings) to 24 s (16 atoms, 216 k-points, spin-polarised, light settings) on 4 vCPUs, summing to 2.3 min.", "r²SCAN relaxation, 3 runs (spin-polarised): from 12 s (4 atoms, 800 k-points, 6 steps) to 37 s (4 atoms, 4,500 k-points, 5 steps) on 4 vCPUs, summing to 83 s.", "r²SCAN single point with band energies (4 atoms, 4,500 k-points, bands at 336 k-points, spin-polarised): 43 s on 4 vCPUs (Intel Xeon Platinum 8488C).", "Together these used 18 vCPU-minutes."]}}